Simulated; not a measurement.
{"reaction": "Ti(OMe)3(OEt) → Ti(OMe)3 + OEt", "what": "Loss of OEt from ethoxotrimethoxotitanium as a radical, in the gas", "ligands": {"OMe": "methoxo", "OEt": "ethoxo"}, "about": "Each species is calculated as one uncharged molecule in vacuum, in its lowest form found, whatever its form in a real solid, liquid or vapour. Molecules are chosen to fill series, and some have never been made.", "series": ["Loss of OEt from M(OMe)3(OEt) as a radical, in the gas", "Loss of X from Ti(OMe)3X as a radical, in the gas", "Loss of OEt from Ti(OEt)Z3 as a radical, in the gas"], "method": {"program": "The DFT code, in Gaussian basis sets, with all electrons and scalar relativity (X2C).", "structures": "Shapes, conformers and spins were searched with the learned potential OrbMol-v2. The lowest few of each spin were then relaxed in PBE0-D3(BJ), which also gave the harmonic vibrations. That used x2c-TZVPPall on C and H, and the energies' basis on other atoms.", "energies": "Single points on those structures, each with a search for lower electronic states, in x2c-TZVPPall (quadruple zeta from K on) with added diffuse functions, and with no counterpoise correction. Open shells are unrestricted, and so is a singlet where that lowers it. Each species has the spin that is lowest in ωB97M-V, which is the main method. ωB97M(2) is a double hybrid. Its second-order term can fail badly for a partly filled d shell, above all in the first row.", "CCSD(T)": "On restricted Hartree–Fock orbitals, in x2c-TZVPPall, plus MP2's change on going to x2c-QZVPPall with added diffuse functions. Hf to Hg instead have cc-pwCVTZ-PP and cc-pwCVQZ-PP, with core potentials. The valence is correlated, with any shells just under it, and the rest is frozen. It isn't extrapolated to a complete basis.", "thermal_terms": "An ideal gas at 1 bar, of rigid rotors with PBE0-D3(BJ)'s unscaled harmonic vibrations. The entropy of modes under about 100 cm⁻¹ is damped by Grimme's formula. Only one conformer counts, so entropies and free energies of floppy molecules are rough. All the methods share these terms, and the spin–orbit shift.", "charges_and_bond_orders": "Intrinsic charges and spin populations come from the DFT code's own form of intrinsic atomic orbitals, and bond orders are Wiberg–Mayer indices in similar orbitals.", "spin_orbit_coupling": "Only degenerate radicals' first-order lowering is counted, from their PBE0 orbitals, or for a free atom from the DFT code's built-in PBE atom."}, "check_against_measurements": "This reaction counts as unchecked, as the check had too few cases like it. On 30 measured transition metals' bond enthalpies (nearly all to F, Cl or methyl, and none of them to Zr or Hf), ωB97M-V is off by a mean of 18 kJ/mol (4.8%), and passes the marks that were set beforehand.", "check_of_the_search": "Of 139 random reactions that were searched again, with 2.5 times the effort and other random starts, 0 of 263 species and 2 of 32 saddles came out over 4 kJ/mol lower. The largest fall in a barrier was 41 kJ/mol (13%). The reaction enthalpies moved by a mean of 0.1 kJ/mol (0.04%). That leaves out 1 whose repeat hadn't ended.", "doubts": ["Some of these results are doubtful; see the notes after them."], "products_less_reactants": {"enthalpy_at_298_K_kJ_per_mol": {"ωB97M-V": 372.3, "PBE0-D3(BJ)": 372.1, "r²SCAN-D4": 393.8, "ωB97M(2)": 393.3, "CCSD(T)": 401.7}, "agreement": "The 5 values agree on its sign. They span 30 kJ/mol, or 8% of ωB97M-V's.", "its_parts_kJ_per_mol": {"ωB97M-V electronic energy": 386.7, "spin–orbit shift": 0.0, "PBE0-D3(BJ) zero-point energy": -16.9, "heating to 298 K": 2.5}, "PBE0-D3(BJ)_entropy_at_298_K_J_per_mol_K": 196, "ωB97M-V_Gibbs_energy_at_1_bar_kJ_per_mol": {"298 K": 314, "500 K": 271, "700 K": 229}, "D3(BJ)_dispersion's_part_of_PBE0's_value_kJ_per_mol": 14.8}, "the_broken_bond_in_PBE0-D3(BJ)": {"ligand": "OEt", "distances_Å": {"Ti–O": 1.785}, "bond_order": 0.99, "relaxed_force_constant_N_per_m": 370, "ligand's_intrinsic_charge_e": -0.36, "ligand's_Bader_charge_e": -0.57, "electronic_energy_to_part_the_unrelaxed_fragments_kJ_per_mol": 460, "their_relaxation_afterwards_kJ_per_mol": {"the rest": -69, "the ligand": -5}}, "ceilings_on_the_rate": {"method": "A rough ceiling, as no path was searched: the equilibrium constant, times the rate at which the two products would rejoin if every collision of hard spheres 5 Å across did so, and at most kT/h. A barrier to rejoining, a change of spin or the need to line up makes the real rate lower, perhaps by powers of ten. It's the forward rate alone, in the high-pressure limit, so a small molecule at a reactor's pressure can be far slower, and a surface far faster. The rates aren't checked against measurements, and an error of 10 kJ/mol changes one 8-fold at 300 °C. The methods share their entropies, whose error can be tenfold too, and isn't in the spread.", "200 °C": {"log10_of_the_rate_per_s": {"ωB97M-V": -20.8, "PBE0-D3(BJ)": -20.7, "r²SCAN-D4": -23.1, "ωB97M(2)": -23.1, "CCSD(T)": -24.0}, "spread_across_methods_in_powers_of_ten": 3.3, "in_ωB97M-V": {"set_by": "the products' parting", "ΔH_kJ_per_mol": 371, "log10_of_the_prefactor_of_exp(−ΔH/RT)_per_s": 20.2}}, "300 °C": {"log10_of_the_rate_per_s": {"ωB97M-V": -13.5, "PBE0-D3(BJ)": -13.5, "r²SCAN-D4": -15.5, "ωB97M(2)": -15.4, "CCSD(T)": -16.2}, "spread_across_methods_in_powers_of_ten": 2.7, "in_ωB97M-V": {"set_by": "the products' parting", "ΔH_kJ_per_mol": 371, "log10_of_the_prefactor_of_exp(−ΔH/RT)_per_s": 20.2}}, "400 °C": {"log10_of_the_rate_per_s": {"ωB97M-V": -8.4, "PBE0-D3(BJ)": -8.4, "r²SCAN-D4": -10.1, "ωB97M(2)": -10.1, "CCSD(T)": -10.7}, "spread_across_methods_in_powers_of_ten": 2.3, "in_ωB97M-V": {"set_by": "the products' parting", "ΔH_kJ_per_mol": 370, "log10_of_the_prefactor_of_exp(−ΔH/RT)_per_s": 20.2}}}, "species": [{"species": "Ti(OMe)3(OEt)", "name": "ethoxotrimethoxotitanium", "formula": "C5H14O4Ti", "spin": "singlet", "starts_relaxed": {"by the learned potential": 48, "by DFT, until clearly higher": 3}, "in_PBE0-D3(BJ)": {"bonds_to_the_centre": [{"ligand": "OMe", "count": 3, "distances_Å": {"Ti–O": 1.793}, "bond_order": 0.97, "relaxed_force_constant_N_per_m": 337, "ligand's_intrinsic_charge_e": -0.37}, {"ligand": "OEt", "count": 1, "distances_Å": {"Ti–O": 1.785}, "bond_order": 0.99, "relaxed_force_constant_N_per_m": 370, "ligand's_intrinsic_charge_e": -0.36}], "angles_degrees": {"O–Ti–O": [107, 109, 110, 111]}, "centre's_charge_e": {"intrinsic": 1.5, "Bader": 2.32}, "dipole_moment_D": 1.9, "highest_filled_level_eV": -7.52, "orbital_gap_eV": 6.87, "zero_point_energy_kJ_per_mol": 512.0, "entropy_at_298_K_J_per_mol_K": 551, "strongest_harmonic_infrared_bands_[cm⁻¹,km/mol]": [[621, 185], [650, 388], [1166, 615], [1189, 1116], [3002, 301]], "atoms_Å": "Ti 0.000 0.000 0.000; C 2.627 0.715 1.318; O 1.419 0.883 0.649; H 3.015 -0.302 1.195; H 2.503 0.911 2.389; H 3.370 1.417 0.927; C -1.633 0.843 -2.396; O -0.587 0.840 -1.478; H -2.606 0.825 -1.892; H -1.574 -0.024 -3.063; H -1.583 1.748 -3.009; C 0.155 -3.037 -0.126; O 0.448 -1.697 -0.353; H 1.032 -3.552 0.279; H -0.671 -3.147 0.586; H -0.127 -3.528 -1.062; C -0.756 0.732 3.424; C -1.832 0.290 2.458; O -1.308 -0.060 1.212; H -1.195 1.003 4.387; H -0.219 1.597 3.032; H -0.035 -0.071 3.590; H -2.567 1.091 2.318; H -2.372 -0.575 2.861"}}, {"species": "Ti(OMe)3", "name": "trimethoxotitanium", "formula": "C3H9O3Ti", "spin": "doublet", "⟨S²⟩_in_ωB97M-V": 0.752, "starts_relaxed": {"by the learned potential": 32, "by DFT, until clearly higher": 1}, "in_PBE0-D3(BJ)": {"bonds_to_the_centre": [{"ligand": "OMe", "count": 3, "distances_Å": {"Ti–O": 1.791}, "bond_order": 0.95, "relaxed_force_constant_N_per_m": 405, "ligand's_intrinsic_charge_e": -0.42}], "angles_degrees": {"O–Ti–O": [120]}, "centre's_charge_e": {"intrinsic": 1.25, "Bader": 1.92}, "centre's_intrinsic_spin_population": 1.07, "dipole_moment_D": 0.03, "highest_filled_level_eV": -5.28, "orbital_gap_eV": 4.35, "zero_point_energy_kJ_per_mol": 325.9, "entropy_at_298_K_J_per_mol_K": 468, "strongest_harmonic_infrared_bands_[cm⁻¹,km/mol]": [[206, 29], [620, 308], [1226, 1595], [3004, 346], [3072, 224]], "atoms_Å": "Ti 0.000 0.000 0.000; C -2.949 -1.004 0.613; O -1.660 -0.564 0.366; H -2.949 -1.786 1.380; H -3.402 -1.415 -0.295; H -3.578 -0.181 0.968; C 1.342 -0.716 -2.787; O 0.753 -0.405 -1.573; H 0.824 -1.552 -3.268; H 2.392 -0.996 -2.649; H 1.306 0.144 -3.464; C 1.593 1.722 2.140; O 0.903 0.973 1.202; H 1.479 2.792 1.937; H 2.661 1.483 2.119; H 1.217 1.525 3.150"}}, {"species": "OEt", "name": "ethoxyl radical", "formula": "C2H5O", "smiles": "CC[O]", "spin": "doublet", "⟨S²⟩_in_ωB97M-V": 0.754}], "notes_on_the_results": {"doubts": ["ωB97M-V's reaction energy is 29 kJ/mol below CCSD(T)'s 416 (both electronic), so the main value is unsure."]}, "run_times": ["search over shapes, conformers and spins, with the learned potential OrbMol-v2, 3 runs (8 to 24 atoms): 22 to 269 s each on 4 vCPUs (AMD EPYC).", "PBE0-D3(BJ) relaxations and vibrations, in the DFT code, 2 runs (16 to 24 atoms): 177 to 540 s each on 8 vCPUs (AMD EPYC).", "single points in four functionals, with PBE0's charges and bond orders, in the DFT code, 2 runs (16 to 24 atoms): 165 to 234 s each on 8 vCPUs (AMD EPYC).", "PBE0-D3(BJ) relaxations and vibrations, in the DFT code (8 atoms): 45 s on 4 vCPUs (AMD EPYC).", "single points in four functionals, with PBE0's charges and bond orders, in the DFT code (8 atoms): 31 s on 4 vCPUs (AMD EPYC).", "CCSD(T) in a triple-zeta basis, and MP2 in a quadruple-zeta one, in the DFT code (24 atoms): 30 s on one H100.", "CCSD(T) in a triple-zeta basis, and MP2 in a quadruple-zeta one, in the DFT code, in which at least one calculation stopped for want of memory (16 atoms): 215 s on 16 vCPUs (AMD EPYC).", "CCSD(T) in a triple-zeta basis, and MP2 in a quadruple-zeta one, in the DFT code (16 atoms): 926 s on 32 vCPUs (AMD EPYC).", "CCSD(T) in a triple-zeta basis, and MP2 in a quadruple-zeta one, in the DFT code (8 atoms): 27 s on 8 vCPUs (AMD EPYC).", "PBE0-D3(BJ) single points of the two unrelaxed fragments, in the DFT code (16 atoms): 17 s on 8 vCPUs (AMD EPYC)."]}